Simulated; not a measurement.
{"formula": "BaAg2SnS4", "space_group": "I222", "property": "Pockels effect", "method": {"name": "r²SCAN perturbation theory for χ⁽²⁾, the Raman tensors, the Born charges and the vibrations at Γ, in a clamped cell at 0 K and at low optical frequency", "program": "The DFT code, with our own scripts for combining those by Veithen, Gonze and Ghosez's formula", "known_error": "In our tests on three crystals whose gaps in r²SCAN are under 1.5 eV, CdSe's r was 0.9 times the measured one, GaAs's 1.4 times, and CuCl's had the wrong sign."}, "notes": ["r is in Voigt's notation, with x, y and z along a, b and c. Symmetry gives the entries that aren't listed, and all change sign in the inverted crystal.", "Each largest value is over all polarisations of the light and directions of the field. The field's sense, which isn't given, is the one that makes r positive, and its parts' signs follow that.", "A field E changes the refractive index n by −n³rE/2.", "The values leave out spin–orbit coupling.", "The remaining notes are on the crystal's structure and ground state.", "r²SCAN puts Cu's and Ag's filled d levels too high, so such a compound's gap is typically 0.6 to 1.1 eV too narrow, and can close."], "structure": {"cell": {"a": 6.862, "b": 7.232, "c": 8.188}, "sites": [["Ag", "4i", 0, 0, 0.3134], ["Ba", "2b", 0.5, 0, 0], ["Sn", "2d", 0, 0.5, 0], ["S", "8k", 0.2031, 0.3088, 0.1701]], "relaxed_in": "r²SCAN", "starting_structure": "a measured one from the Crystallography Open Database"}, "values": {"largest_r_pm_per_V": 5.21, "largest_n3r_pm_per_V": 71.3, "largest_n3r_over_the_permittivity_along_the_field_pm_per_V": 6.23, "of_the_largest_r": {"light_polarised": "at θ = 45° from z and φ = 90° from x", "field": "along a", "electrons_part_pm_per_V": 1.07, "ions_part_pm_per_V": 4.13, "clamped_permittivity_along_the_field": 11.4, "vibrations_that_give_most": [{"frequency_cm-1": 57, "part_pm_per_V": 2.33, "kinetic_energy": "44% on Ba, 34% on Ag and 15% on S"}, {"frequency_cm-1": 257, "part_pm_per_V": 0.97, "kinetic_energy": "73% on S and 26% on Ag"}, {"frequency_cm-1": 142, "part_pm_per_V": 0.96, "kinetic_energy": "82% on S"}]}, "of_the_largest_n3r": {"light_polarised": "at θ = 49° from z and φ = 63° from x", "field": "at θ = 76° from z and φ = 23° from x", "refractive_index": 2.405, "r_pm_per_V": 5.13, "electrons_part_pm_per_V": 1.12, "ions_part_pm_per_V": 4.01, "vibrations_that_give_most": [{"frequency_cm-1": 57, "part_pm_per_V": 1.84, "kinetic_energy": "44% on Ba, 34% on Ag and 15% on S"}, {"frequency_cm-1": 257, "part_pm_per_V": 0.76, "kinetic_energy": "73% on S and 26% on Ag"}]}, "r_pm_per_V": {"r41": 5.21, "r52": 4.34, "r63": 2.6}, "electrons_parts_pm_per_V": {"r41": 1.07, "r52": 1.01, "r63": 0.9}, "ions_parts_pm_per_V": {"r41": 4.13, "r52": 3.34, "r63": 1.71}, "refractive_indices_for_light_polarised": {"along a": 2.54, "along b": 2.459, "along c": 2.319}}, "ground_state": {"method": "r²SCAN", "program": "dft", "energy_above_hull_meV_per_atom": 0, "magnetic_order": "none"}, "notes_on_the_results": {"notes": ["The electrons' response keeps r²SCAN's own gap, which is about 0.8 eV on its k-mesh, though a mesh can miss the band edges. The cell is clamped, as above its acoustic resonances, so the part that a piezoelectric strain adds is left out.", "The ratio of n³r to the clamped permittivity along the field is largest for about the same light and field as r."]}, "run_times": {"this_property": ["r²SCAN DFPT Raman tensors and χ⁽²⁾ with their ground state (8 atoms, 4×4×4 k-mesh, 6×6×6 k-mesh for the density and further k-points of its own for the field's response): 2.6 min on 16 vCPUs (AMD EPYC).", "r²SCAN DFPT Γ-point phonons, permittivity and Born charges with their ground state (8 atoms, 5×5×5 k-mesh, further k-points of its own for the field's response): 50 s on 16 vCPUs (AMD EPYC).", "Together these used 55 vCPU-minutes."]}}